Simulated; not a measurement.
{"formula": "CdBeS2", "space_group": "I-42d", "property": "electric field gradients and quadrupole couplings", "method": {"name": "r²SCAN", "program": "dft", "known_error": "In our tests on 74 crystals, 83 quadrupole couplings of various elements lay typically 10% from the measured ones, and within 25% four times in five, though small ones can be far off."}, "notes": ["The gradients are for atoms at rest. Vzz is the tensor's principal value of largest size. A coupling is the size of eQVzz/h, for the isotope's tabulated quadrupole moment Q (Stone, IAEA, INDC(NDS)-0833, 2021).", "The remaining notes are on the crystal's structure and ground state.", "The gap in r²SCAN is typically 20 to 30% too narrow, by our tests."], "structure": {"cell": {"a": 5.47, "c": 10.183}, "sites": [["Cd", "4a", 0, 0, 0], ["Be", "4b", 0, 0, 0.5], ["S", "8d", 0.3137, 0.25, 0.125]], "relaxed_in": "r²SCAN", "starting_structure": "a calculated one from the Alexandria database"}, "values": {"sites": {"Cd": {"Vzz_1e21_V_per_m2": 6.4, "asymmetry": 0.0}, "Be": {"Vzz_1e21_V_per_m2": -0.042, "asymmetry": 0.0, "isotope": "9Be", "quadrupole_coupling_size_MHz": 0.054, "highest_NQR_line_MHz": 0.027}, "S": {"Vzz_1e21_V_per_m2": 1.27, "asymmetry": 0.66, "Vzz_axis": "at right angles to c", "isotope": "33S", "quadrupole_coupling_size_MHz": 2.12, "highest_NQR_line_MHz": 1.14}}}, "ground_state": {"method": "r²SCAN", "program": "dft", "energy_above_hull_meV_per_atom": 36, "magnetic_order": "none"}, "notes_on_the_results": {"notes": ["By Löwdin's projections, S's p orbital along the axis of Vzz holds 1.65 electrons, and the two across it 1.60 each on average. These counts move charge from anions to cations, so they compare only between sites with like neighbours, and to about 0.03 electron. In our tests an imbalance of under 0.2 electron followed the gradient poorly."]}, "run_times": {"this_property": ["r²SCAN single point with electric field gradients (8 atoms, 245 k-points): 4 s on 4 vCPUs (AMD EPYC).", "r²SCAN single point (8 atoms, 245 k-points): 5 s on 4 vCPUs (AMD EPYC).", "Together these used 36 vCPU-seconds."]}}